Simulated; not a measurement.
{"formula": "CaCo2", "space_group": "Fd-3m", "property": "relaxed structure and formation energy", "method": {"name": "r²SCAN", "program": "dft", "known_error": "On magnetic metals in our tests, it missed measured formation enthalpies by 0.08 eV per atom and volumes by 2% on average. Its competing phases and elements may have used any of our builds. Put on one zero, their energies agreed within 0.13 meV per atom in nine of ten, but about one magnetic run in fifty ended in another state."}, "notes": ["A learned potential took the relaxation's first steps, and DFT finished it. No distortion of lower symmetry was looked for, except any that an order of spins or orbitals brings, so the crystal may be unstable against one.", "The hull is built from a list of measured and predicted phases of these elements, in the same method. Most of those were relaxed by a learned potential and then loosely by DFT, which in a few left the potential's cell as it was.", "In our tests the cohesive energies of 22 transition metals missed by 0.4 eV per atom on average, and a compound carries its elements' errors in proportion.", "The states at the Fermi level are averaged over about 0.1 eV.", "The formation energy is relative to fcc Ca and ferromagnetic fcc Co (lower in r²SCAN than its usual form).", "r²SCAN puts the magnetic metals Cr, Fe and Co too low in energy beside many of their compounds, so one that has been made can seem unstable, most of all where that element is among its competing phases. In our tests, the formation energies of CoSb, Co₂P, Zr₂Co, HfCo₂, FeGe, FeSi and Cr₃Si lay about 0.1 to 0.2 eV per atom above measured ones, but those of Pt's alloys with Cr or Fe (CrPt₃, FePt, FePt₃ and Fe₃Pt) lay about as far below.", "r²SCAN can give a metal moments that are too large, or that the real one lacks, and can choose the wrong order."], "values": {"formation_energy_eV_per_atom": 0.181, "energy_above_hull_meV_per_atom": 181, "cohesive_energy_eV_per_atom": 3.66, "band_gap_eV": 0.0, "states_at_fermi_level_per_eV_per_atom": 0.7, "unenhanced_sommerfeld_coefficient_mJ_per_K2_per_mol_of_atoms": 1.66, "density_g_per_cm3": 5.59, "volume_Å3_per_atom": 15.65, "magnetic_order": "ferromagnetic", "kind_of_order_is_decided_in_this_method": true, "net_moment_μB_per_formula_unit": 2.81, "dimensions_of_bonding": 3, "is_polar": false, "nearest_neighbours_Å": {"Co–Co": 2.55, "Ca–Co": 2.99}, "neighbours": {"Ca": "12 Co at 2.99 Å and 4 Ca at 3.12 Å", "Co": "6 Co at 2.55 Å and 6 Ca at 2.99 Å [icosahedron]"}, "lowest_mixture_of_other_formulas": [{"formula": "Co", "share_of_atoms": 0.667}, {"formula": "Ca", "share_of_atoms": 0.333}], "energy_above_that_mixture_meV_per_atom": 181}, "structure": {"origin_choice": 2, "cell": {"a": 7.215}, "sites": [["Ca", "8a", 0.125, 0.125, 0.125], ["Co", "16d", 0.5, 0.5, 0.5]], "relaxed_in": "r²SCAN", "before_relaxation": {"source": "a calculated one from the Open Quantum Materials Database", "space_group": "Fd-3m", "origin_choice": 2, "cell": {"a": 7.17}, "sites": [["Ca", "8a", 0.125, 0.125, 0.125], ["Co", "16d", 0.5, 0.5, 0.5]]}}, "notes_on_the_results": {"notes": ["Another structure of this formula, one built by analogy in space group P6_3/mmc, lies 7 meV per atom above the crystal.", "The relaxed crystal is itself among the listed phases, one built by analogy with a form of CaNi₂."]}, "run_times": {"relaxation_and_ground_state": ["The learned potential PET-OMat, first guess at the structure, which DFT may not use (6 atoms): 10 s on 4 vCPUs (AMD EPYC).", "r²SCAN single point, 10 runs: from 5 s (6 atoms, 7×7×7 k-mesh, light settings) to 37 s (12 atoms, 256 k-points, spin-polarised, light settings) on 4 vCPUs (Intel Xeon), summing to 3.4 min.", "r²SCAN single point (12 atoms, 500 k-points, spin-polarised): 30 s on 16 vCPUs (Intel Xeon).", "r²SCAN relaxation (6 atoms, 432 k-points, spin-polarised, 5 steps): 16 s on 4 vCPUs (Intel Xeon).", "r²SCAN relaxation, 2 runs (12 atoms, spin-polarised): 37 s (242 k-points, 10 steps) and 45 s (192 k-points, 9 steps) on 16 vCPUs (Intel Xeon).", "r²SCAN single point with band energies (6 atoms, 1,024 k-points, bands at 96 k-points, spin-polarised): 49 s on 4 vCPUs (Intel Xeon).", "Together these used 48 vCPU-minutes."]}}